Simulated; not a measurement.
{"formula": "Y2Pd3AlGe4", "space_group": "P-4m2", "property": "plasma frequency and Fermi velocity", "method": {"name": "r²SCAN", "program": "The DFT code and BoltzTraP2 26.3.1", "known_error": "In our tests on 28 metals, its plasma frequencies missed the measured ones by 13% in the median and were mostly too high, most of all in the magnets Fe and FeSn, at 1.7 and 2.6 times the measured."}, "notes": ["BoltzTraP2 interpolated the bands from 288 irreducible k-points. The sums over the Fermi surface are at 300 K, without spin–orbit coupling. The plasma frequency is Drude's, unscreened. All electrons are taken to have one mean free path λ, which isn't calculated. Correlations that make electrons heavier are left out."], "structure": {"cell": {"a": 4.019, "c": 11.29}, "sites": [["Y", "2g", 0, 0.5, 0.2459], ["Pd", "1a", 0, 0, 0], ["Pd", "2g", 0, 0.5, 0.6407], ["Al", "1b", 0.5, 0.5, 0], ["Ge", "1c", 0.5, 0.5, 0.5], ["Ge", "1d", 0, 0, 0.5], ["Ge", "2g", 0, 0.5, 0.8563]], "relaxed_in": "r²SCAN", "starting_structure": "a calculated one from the Alexandria database"}, "values": {"plasma_frequency_eV": 4.03, "rms_fermi_velocity_1e5_m_per_s": 7.42, "resistivity_times_mean_free_path_1e-16_ohm_m2": 23.1, "lowest_plasma_frequency_eV": 2.06, "highest_plasma_frequency_eV": 4.72, "resistivity_times_mean_free_path_along_best_axis_1e-16_ohm_m2": 17.3, "resistivity_times_mean_free_path_along_worst_axis_1e-16_ohm_m2": 71.3}, "ground_state": {"method": "r²SCAN", "program": "dft", "energy_above_hull_meV_per_atom": 52, "magnetic_order": "none"}, "notes_on_the_results": {"notes": ["The plasma frequency is 4.72 eV in the ab plane and 2.06 along c, with a root mean square of 4.03. On their own k-mesh, these sums have 0.21 states per eV and atom at the Fermi level.", "The resistivity times λ is 17.3 × 10⁻¹⁶ Ω m² in the ab plane and 71.3 along c, with a harmonic mean of 23.1."]}, "run_times": {"this_property": ["r²SCAN single point with band energies (10 atoms, 256 k-points, bands at 50 k-points): 23 s on 4 vCPUs (AMD EPYC).", "r²SCAN single point with band energies, 4 runs (10 atoms, 256 k-points): from 12 s (bands at 115 k-points) to 26 s (bands at 320 k-points) on 16 vCPUs (AMD EPYC), summing to 79 s.", "BoltzTraP2, band interpolation and Boltzmann transport, 3 runs (10 atoms, 5 bands): from 5 s (115 irreducible k-points) to 7 s (288 irreducible k-points) on 4 vCPUs (AMD EPYC), summing to 18 s.", "Together these used 24 vCPU-minutes."]}}